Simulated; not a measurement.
{"material": "amorphous SiO₂/largely crystalline HfO₂ with an oxide layer of Th", "family": "dipole layers between amorphous silica and largely crystalline hafnia", "design": {"dopant": "Th", "codopant": null, "share": 50}, "added_cations_1e14_per_cm2": {"Th": 7.26}, "method": "Learned potentials made this structure. NEP89 quenched the two films, and PET-MAD relaxed them, and then, with every mass set to 25 u, melted the middle of the stack at 5000 K, held it at 3200 K for 4.5 ps, cooled it to 1400 K in 9 ps and then to 100 K, and relaxed it. r²SCAN at 500 eV (PAW, Γ point, dipole correction) then relaxed it for up to 12 steps, towards 0.12 eV/Å. Atoms tagged 0 stayed where the potentials put them, and those tagged 2 moved as one body. The undoped stacks' and crystalline oxides' values were calculated beforehand in the DFT code, with the same PAW files. A threshold shift is the vacuum step of a blank, which is the same stack with a layer of HfO₂, less this stack's.", "check_against_measurements": "This method missed its check: for six elements, differences between mean shifts were 0.32 V off, where 0.25 was allowed and predicting no change gives 0.44. That supports a large change's direction, and not its size. The other quantities are unchecked. No measured shift was compared for Th.", "limits": "There is no silicon channel, gate metal or fixed charge, and the layer was put at the interface by hand. The potentials have no explicit long-range electrostatics. PET-MAD's energies favour large dipoles more than r²SCAN's do, so it probably exaggerates differences between layers. The slab's free faces can set its gap. The melt's height is fixed by an assumed volume for each oxide, which the added thickness mostly repeats.", "note": "This is one small glass. Its step scatters from glass to glass by 0.6 to 1.2 V, depending on the layer, so only the mean of many is a prediction. A state's shares are as the DFT code divides it among the atoms, and another division would give other shares.", "zero_of_the_shifts": "The blank only adds HfO₂ to HfO₂, which should shift nothing, yet its vacuum step lies 0.26 ± 0.05 V from that of the stack with no layer, for an unknown cause. So the zero of these shifts is unsure by about that much, and those from the blank were mostly more negative than the measured ones.", "threshold_shift_of_all_cells_V": {"mean": -0.469, "standard_error": 0.066, "cells": 127, "mean_from_the_stack_with_no_layer": -0.197}, "r2SCAN": {"vacuum_step_hafnia_less_silica_eV": -1.752, "slab_gap_eV": 3.911, "highest_filled_state_shares": {"O": 0.92, "Si": 0.0, "Hf": 0.03, "Th": 0.04}, "lowest_empty_state_shares": {"O": 0.39, "Si": 0.0, "Hf": 0.6, "Th": 0.01}, "threshold_shift_V": -0.025, "largest_force_left_eV_per_angstrom": 0.106, "dopants": {"Th": {"effective_coordination_number": 5.8, "oxygen_bond_angstrom": 2.355, "share_of_its_oxygens_on_Si": 0.38, "share_of_its_oxygens_on_Hf": 0.62}}, "Si_O_Si_bridges": 40, "oxygens_on_one_Si": 16, "O_O_bonds": 0}, "structure_from_the_learned_potentials": {"cell_angstrom": [10.5, 10.5, 30.0], "elements": "O O Si O Si Si Si O O O O Si O O O O O O O Si O Si O Si O Si Si O O Si O Si O O O O O Si O O Si O Si Si O O Si O O O O Si Si O O O Si O Si O O O O O O O O Si O Si Si O O O O O Hf O O Hf Hf Hf O O Hf O O O O O Hf O O Hf Hf Hf Hf O O O O O Hf O Hf O O O Hf O O O O O O O Hf Hf Hf Hf Hf O Hf Hf O O O O O O Hf O O Hf O O O Hf O O Hf O O O O Th O O O O O O O O Th O O O Th O Th O Th O O Th Th Th", "tags": "101011100100100101101010100100100100001110111010000001001110011101100010112121111111211222211212121111211221211222221111112121111111211112211111111111111111111111111111", "positions_angstrom": [[3.675, 1.152, 9.878], [4.858, 1.587, 7.554], [4.675, 6.484, 9.401], [4.294, 5.002, 6.633], [8.772, 1.457, 10.968], [1.466, 2.016, 14.385], [2.5, 8.629, 12.767], [9.667, 4.363, 6.037], [8.791, 8.791, 8.18], [2.944, 2.114, 13.822], [9.619, 6.216, 7.7], [8.195, 3.984, 6.658], [3.468, 5.595, 10.009], [8.882, 0.385, 5.086], [7.023, 5.058, 6.302], [7.665, 4.957, 15.608], [2.601, 3.229, 5.821], [6.992, 4.868, 12.98], [6.423, 3.75, 10.223], [2.325, 1.642, 5.922], [0.964, 8.626, 13.18], [7.65, 1.052, 5.932], [8.436, 1.83, 14.2], [9.894, 7.629, 8.437], [5.364, 6.998, 10.758], [5.708, 5.776, 6.89], [1.197, 8.036, 6.161], [9.077, 6.861, 12.549], [0.794, 8.129, 7.758], [0.125, 5.529, 6.607], [5.36, 9.609, 10.833], [8.999, 10.402, 8.186], [2.305, 1.253, 7.525], [3.401, 8.904, 14.126], [0.942, 1.291, 5.179], [7.701, 0.554, 7.484], [5.988, 5.991, 8.477], [3.509, 1.893, 8.432], [9.967, 1.257, 12.059], [7.62, 8.186, 10.749], [2.83, 5.682, 11.534], [0.524, 9.231, 5.308], [6.119, 8.271, 11.357], [4.126, 0.174, 11.124], [8.774, 9.86, 13.613], [8.339, 3.732, 8.255], [3.136, 9.294, 15.715], [3.242, 3.494, 8.441], [4.696, 9.592, 6.998], [5.389, 7.23, 6.228], [7.774, 2.646, 5.879], [4.857, 0.524, 6.297], [4.173, 8.086, 6.906], [8.422, 5.538, 10.408], [3.883, 7.493, 8.399], [3.593, 0.827, 5.313], [7.925, 4.086, 9.799], [8.929, 3.083, 10.67], [8.752, 7.06, 10.973], [1.544, 5.079, 7.267], [6.196, 0.616, 5.398], [4.791, 1.112, 12.253], [1.3, 5.143, 11.531], [10.02, 7.477, 10.043], [0.556, 6.672, 5.54], [9.086, 0.542, 9.671], [2.9, 7.211, 12.087], [10.387, 0.167, 5.666], [2.803, 8.039, 6.045], [2.924, 4.26, 7.036], [9.526, 0.797, 13.558], [10.269, 0.291, 7.276], [4.982, 2.808, 21.686], [8.421, 1.066, 22.11], [6.061, 4.489, 23.09], [9.721, 2.651, 19.78], [1.786, 6.236, 24.067], [5.01, 6.236, 21.644], [9.926, 9.635, 19.348], [1.887, 6.077, 20.011], [8.207, 6.185, 17.224], [3.969, 2.278, 15.672], [5.072, 6.146, 15.165], [8.503, 7.973, 22.106], [9.471, 0.987, 23.845], [7.172, 2.935, 20.432], [7.617, 4.308, 18.232], [6.06, 0.989, 23.098], [8.257, 2.737, 24.192], [3.116, 7.987, 24.029], [6.949, 6.242, 22.472], [1.523, 9.382, 16.006], [5.648, 2.401, 14.491], [1.786, 9.733, 24.071], [4.044, 7.928, 22.204], [6.95, 2.738, 22.473], [1.24, 2.731, 20.368], [8.255, 6.231, 24.188], [0.455, 7.591, 20.502], [0.407, 5.838, 14.338], [2.11, 5.913, 18.02], [9.44, 9.746, 16.489], [9.473, 4.488, 23.832], [5.68, 9.809, 18.245], [4.158, 9.777, 19.369], [3.112, 0.985, 24.018], [0.035, 2.729, 23.129], [7.534, 6.198, 20.566], [6.95, 9.739, 22.476], [8.502, 4.393, 22.089], [2.557, 6.255, 22.17], [8.255, 9.733, 24.198], [0.034, 6.235, 23.132], [0.034, 9.733, 23.14], [6.059, 7.989, 23.099], [0.746, 4.482, 24.905], [4.035, 4.541, 22.237], [4.074, 1.032, 22.167], [7.505, 9.769, 17.366], [8.781, 4.439, 20.007], [6.722, 6.394, 14.269], [1.653, 2.371, 18.541], [9.472, 7.987, 23.841], [8.843, 7.781, 20.023], [3.114, 4.489, 24.017], [3.163, 8.063, 20.26], [5.109, 5.528, 18.201], [2.517, 9.767, 22.156], [6.834, 0.282, 15.796], [3.182, 4.283, 16.082], [3.919, 6.109, 16.803], [4.985, 9.674, 21.458], [0.746, 0.987, 24.914], [8.938, 0.784, 20.122], [0.534, 4.665, 20.47], [3.893, 1.096, 20.103], [3.258, 4.461, 20.282], [1.785, 2.734, 24.065], [0.745, 7.982, 24.912], [7.617, 9.698, 20.544], [1.251, 9.443, 20.458], [0.551, 3.309, 14.101], [5.334, 2.588, 17.228], [2.507, 2.652, 22.157], [10.027, 6.417, 16.556], [5.305, 3.564, 19.175], [7.378, 1.189, 11.734], [3.723, 8.137, 16.697], [9.811, 2.886, 16.691], [0.52, 0.823, 20.824], [2.877, 9.812, 11.682], [8.184, 0.977, 18.199], [7.799, 7.932, 18.251], [1.802, 2.073, 16.003], [0.856, 4.5, 16.32], [3.791, 4.727, 12.415], [9.419, 6.065, 18.968], [0.456, 0.734, 14.336], [0.554, 0.615, 17.339], [2.153, 9.968, 18.768], [6.515, 0.168, 13.656], [6.24, 8.208, 12.985], [5.482, 3.414, 12.248], [3.831, 0.265, 15.937], [7.789, 7.588, 15.549], [10.037, 4.725, 12.692], [10.122, 8.147, 14.86], [7.611, 2.718, 16.259]]}, "structure_after_r2SCAN": {"cell_angstrom": [10.5, 10.5, 30.0], "elements": "O O Si O Si Si Si O O O O Si O O O O O O O Si O Si O Si O Si Si O O Si O Si O O O O O Si O O Si O Si Si O O Si O O O O Si Si O O O Si O Si O O O O O O O O Si O Si Si O O O O O Hf O O Hf Hf Hf O O Hf O O O O O Hf O O Hf Hf Hf Hf O O O O O Hf O Hf O O O Hf O O O O O O O Hf Hf Hf Hf Hf O Hf Hf O O O O O O Hf O O Hf O O O Hf O O Hf O O O O Th O O O O O O O O Th O O O Th O Th O Th O O Th Th Th", "tags": "101011100100100101101010100100100100001110111010000001001110011101100010112121111111211222211212121111211221211222221111112121111111211112211111111111111111111111111111", "positions_angstrom": [[3.725, 1.201, 9.885], [4.858, 1.587, 7.554], [4.688, 6.484, 9.393], [4.294, 5.002, 6.633], [8.913, 1.488, 10.925], [1.809, 2.078, 14.207], [2.605, 8.632, 12.638], [9.667, 4.363, 6.037], [8.791, 8.791, 8.18], [3.296, 2.194, 13.665], [9.619, 6.216, 7.7], [8.195, 3.984, 6.658], [3.511, 5.554, 9.976], [8.882, 0.385, 5.086], [7.023, 5.058, 6.302], [8.007, 4.988, 15.394], [2.601, 3.229, 5.821], [7.049, 4.813, 12.86], [6.447, 3.692, 10.212], [2.325, 1.642, 5.922], [1.072, 8.669, 13.055], [7.65, 1.052, 5.932], [8.8, 1.974, 14.095], [9.894, 7.629, 8.437], [5.388, 7.002, 10.744], [5.708, 5.776, 6.89], [1.197, 8.036, 6.161], [9.025, 6.832, 12.541], [0.794, 8.129, 7.758], [0.125, 5.529, 6.607], [5.451, 9.596, 10.611], [8.999, 10.402, 8.186], [2.305, 1.253, 7.525], [3.553, 8.902, 13.965], [0.942, 1.291, 5.179], [7.701, 0.554, 7.484], [5.988, 5.991, 8.477], [3.509, 1.893, 8.432], [10.18, 1.301, 11.932], [7.679, 8.164, 10.644], [2.829, 5.663, 11.478], [0.524, 9.231, 5.308], [6.183, 8.292, 11.238], [4.254, 0.15, 11.03], [9.022, 9.949, 13.563], [8.339, 3.732, 8.255], [3.356, 9.334, 15.542], [3.242, 3.494, 8.441], [4.696, 9.592, 6.998], [5.389, 7.23, 6.228], [7.774, 2.646, 5.879], [4.857, 0.524, 6.297], [4.173, 8.086, 6.906], [8.429, 5.528, 10.373], [3.883, 7.493, 8.399], [3.593, 0.827, 5.313], [7.936, 4.073, 9.795], [9.004, 3.105, 10.632], [8.782, 7.031, 10.941], [1.544, 5.079, 7.267], [6.196, 0.616, 5.398], [4.983, 1.001, 12.182], [1.287, 5.159, 11.42], [10.063, 7.458, 10.04], [0.556, 6.672, 5.54], [9.155, 0.546, 9.649], [2.946, 7.198, 11.988], [10.387, 0.167, 5.666], [2.803, 8.039, 6.045], [2.924, 4.26, 7.036], [9.805, 0.862, 13.456], [10.269, 0.291, 7.276], [5.182, 2.881, 21.515], [8.617, 1.161, 21.946], [6.25, 4.565, 22.92], [9.953, 2.734, 19.664], [1.975, 6.311, 23.897], [5.203, 6.308, 21.472], [10.13, 9.672, 19.238], [2.122, 6.164, 19.827], [8.434, 6.241, 17.069], [4.267, 2.31, 15.591], [5.367, 6.213, 15.0], [8.69, 8.034, 21.937], [9.66, 1.062, 23.675], [7.38, 3.039, 20.276], [7.887, 4.362, 18.048], [6.248, 1.064, 22.928], [8.446, 2.812, 24.022], [3.304, 8.063, 23.858], [7.138, 6.317, 22.302], [1.755, 9.442, 15.859], [5.916, 2.419, 14.39], [1.975, 9.808, 23.901], [4.238, 8.004, 22.039], [7.138, 2.814, 22.302], [1.482, 2.826, 20.167], [8.444, 6.307, 24.017], [0.69, 7.645, 20.341], [0.523, 5.853, 14.242], [2.38, 5.977, 17.846], [9.68, 9.814, 16.388], [9.662, 4.563, 23.662], [5.903, 9.91, 18.121], [4.362, 9.865, 19.209], [3.3, 1.06, 23.848], [0.223, 2.805, 22.959], [7.713, 6.245, 20.4], [7.138, 9.814, 22.305], [8.703, 4.472, 21.929], [2.758, 6.326, 22.004], [8.444, 9.808, 24.028], [0.222, 6.31, 22.961], [0.222, 9.808, 22.97], [6.248, 8.064, 22.929], [0.935, 4.558, 24.735], [4.23, 4.612, 22.084], [4.265, 1.113, 22.0], [7.752, 9.864, 17.283], [9.011, 4.512, 19.857], [7.01, 6.394, 14.064], [1.863, 2.572, 18.32], [9.66, 8.063, 23.671], [9.069, 7.84, 19.863], [3.302, 4.564, 23.847], [3.376, 8.131, 20.079], [5.44, 5.673, 17.988], [2.71, 9.817, 21.993], [7.134, 0.365, 15.704], [3.477, 4.335, 15.947], [4.207, 6.178, 16.61], [5.183, 9.756, 21.286], [0.935, 1.063, 24.744], [9.188, 0.859, 19.99], [0.776, 4.752, 20.302], [4.019, 1.169, 19.961], [3.5, 4.543, 20.104], [1.974, 2.81, 23.895], [0.934, 8.057, 24.742], [7.82, 9.795, 20.394], [1.474, 9.504, 20.269], [0.918, 3.378, 13.948], [5.605, 2.647, 17.121], [2.709, 2.754, 21.994], [10.272, 6.453, 16.486], [5.562, 3.733, 19.023], [7.555, 1.188, 11.727], [3.96, 8.186, 16.52], [10.119, 2.876, 16.527], [0.772, 0.902, 20.621], [2.995, 9.793, 11.552], [8.449, 1.063, 18.085], [8.026, 7.993, 18.102], [2.123, 2.112, 15.827], [1.138, 4.52, 16.216], [3.751, 4.724, 12.404], [9.634, 6.141, 18.848], [0.78, 0.806, 14.162], [0.789, 0.689, 17.132], [2.366, 10.047, 18.582], [6.727, 0.137, 13.563], [6.362, 8.288, 12.867], [5.446, 3.391, 12.224], [4.114, 0.277, 15.749], [8.036, 7.604, 15.406], [10.102, 4.669, 12.672], [10.317, 8.147, 14.779], [7.892, 2.771, 16.106]]}, "run_times": ["melt and quench of 2 cells with the learned potential PET-MAD, 64 runs (168 atoms): 2,776 to 5,001 s each on 4 vCPUs (AMD EPYC, Intel Xeon).", "r²SCAN relaxation, 127 runs (168 atoms): 162 to 802 s each on 16 vCPUs (AMD EPYC, Intel Xeon).", "HSE06 single point, 4 runs (168 atoms): 509 to 933 s each on 16 vCPUs (AMD EPYC, Intel Xeon)."]}